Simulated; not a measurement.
{"material": "amorphous SiO₂/largely crystalline HfO₂ with an oxide layer of 75% Ti and 25% Mg", "family": "dipole layers between amorphous silica and largely crystalline hafnia", "design": {"dopant": "Mg", "codopant": "Ti", "share": 75}, "added_cations_1e14_per_cm2": {"Mg": 1.81, "Ti": 5.44}, "method": "Learned potentials made this structure. NEP89 quenched the two films, and PET-MAD relaxed them, and then, with every mass set to 25 u, melted the middle of the stack at 5000 K, held it at 3200 K for 4.5 ps, cooled it to 1400 K in 9 ps and then to 100 K, and relaxed it. r²SCAN at 500 eV (PAW, Γ point, dipole correction) then relaxed it for up to 12 steps, towards 0.12 eV/Å. Atoms tagged 0 stayed where the potentials put them, and those tagged 2 moved as one body. The undoped stacks' and crystalline oxides' values were calculated beforehand in the DFT code, with the same PAW files. A threshold shift is the vacuum step of a blank, which is the same stack with a layer of HfO₂, less this stack's.", "check_against_measurements": "This method missed its check: for six elements, differences between mean shifts were 0.32 V off, where 0.25 was allowed and predicting no change gives 0.44. That supports a large change's direction, and not its size. The other quantities are unchecked. Measured with Ti alone, in other stacks: about +0.25 V for 1 nm of its oxide (Maeng et al., Applied Physics Letters 96, 082905, 2010).", "limits": "There is no silicon channel, gate metal or fixed charge, and the layer was put at the interface by hand. The potentials have no explicit long-range electrostatics. PET-MAD's energies favour large dipoles more than r²SCAN's do, so it probably exaggerates differences between layers. The slab's free faces can set its gap. The melt's height is fixed by an assumed volume for each oxide, which the added thickness mostly repeats.", "note": "This is one small glass. Its step scatters from glass to glass by 0.6 to 1.2 V, depending on the layer, so only the mean of many is a prediction. A state's shares are as the DFT code divides it among the atoms, and another division would give other shares.", "zero_of_the_shifts": "The blank only adds HfO₂ to HfO₂, which should shift nothing, yet its vacuum step lies 0.26 ± 0.05 V from that of the stack with no layer, for an unknown cause. So the zero of these shifts is unsure by about that much, and those from the blank were mostly more negative than the measured ones. This layer's mean shift is negative from the blank and positive from the stack with no layer, so the calculation doesn't show which way it moves a threshold.", "threshold_shift_of_all_cells_V": {"mean": -0.209, "standard_error": 0.064, "cells": 125, "mean_from_the_stack_with_no_layer": 0.057}, "r2SCAN": {"vacuum_step_hafnia_less_silica_eV": -1.391, "slab_gap_eV": 3.233, "highest_filled_state_shares": {"Si": 0.01, "O": 0.95, "Hf": 0.0, "Ti": 0.02, "Mg": 0.02}, "lowest_empty_state_shares": {"Si": 0.01, "O": 0.21, "Hf": 0.03, "Ti": 0.75, "Mg": 0.0}, "threshold_shift_V": 0.539, "largest_force_left_eV_per_angstrom": 0.058, "dopants": {"Mg": {"effective_coordination_number": 3.84, "oxygen_bond_angstrom": 1.985, "share_of_its_oxygens_on_Si": 0.38, "share_of_its_oxygens_on_Hf": 0.0}, "Ti": {"effective_coordination_number": 4.3, "oxygen_bond_angstrom": 1.855, "share_of_its_oxygens_on_Si": 0.36, "share_of_its_oxygens_on_Hf": 0.5}}, "Si_O_Si_bridges": 42, "oxygens_on_one_Si": 12, "O_O_bonds": 0}, "structure_from_the_learned_potentials": {"cell_angstrom": [10.5, 10.5, 29.0], "elements": "Si O Si O O O O O O Si O O O O Si Si O Si O Si O O O O Si O Si Si O O Si O O Si Si Si O O O Si O Si O O O Si Si Si Si O O O O O O O O O O O Si Si O O Si O O Si O O O O O O O Hf Hf O O Hf O O O Hf O O Hf O Hf O O Hf O Hf O O Hf Hf O O Hf O O Hf O O O O Hf Hf Hf O O O O O Hf O Hf O O O O O O O O Hf Hf O O O Hf Hf Hf O O O O O O Hf Hf O Ti Mg Ti Ti O O O O O Ti O O O O O Ti O O O Mg O Ti", "tags": "0001010000110101000111100111100111110110010100100001100100011101111000111121211111212121212121111122121121212222111221222221121112212212122212221111111111111111111111", "positions_angstrom": [[9.522, 5.212, 6.552], [1.116, 10.161, 7.763], [8.882, 2.516, 6.546], [10.259, 9.58, 18.064], [2.77, 6.05, 5.72], [8.251, 3.677, 12.912], [8.828, 3.955, 5.768], [6.67, 3.954, 9.118], [2.35, 8.626, 5.838], [1.227, 9.735, 6.173], [9.814, 7.508, 10.628], [10.008, 5.594, 12.53], [7.623, 1.512, 6.278], [4.353, 8.55, 9.903], [9.323, 7.994, 6.492], [2.616, 5.197, 9.182], [2.025, 3.406, 5.457], [4.542, 7.228, 9.003], [2.175, 1.933, 7.508], [3.768, 1.255, 10.827], [7.084, 3.994, 15.536], [0.714, 1.699, 9.726], [2.544, 2.017, 11.689], [5.944, 7.46, 8.184], [6.15, 8.318, 6.804], [4.456, 0.035, 11.651], [9.447, 6.644, 13.625], [0.343, 7.541, 9.34], [3.046, 0.67, 9.52], [8.635, 5.38, 7.92], [1.447, 2.0, 6.051], [6.672, 9.733, 10.404], [7.553, 1.668, 10.385], [6.804, 9.408, 16.199], [9.416, 4.211, 11.921], [1.316, 2.76, 10.8], [1.71, 0.561, 5.33], [4.91, 2.405, 10.586], [6.286, 9.793, 13.584], [3.375, 7.465, 6.288], [9.518, 6.581, 5.71], [7.823, 3.109, 14.408], [7.717, 8.217, 6.384], [4.037, 5.852, 9.716], [3.365, 7.484, 7.914], [2.111, 4.739, 6.434], [10.409, 8.988, 11.185], [8.258, 4.146, 8.895], [6.875, 0.624, 7.445], [3.033, 4.495, 7.729], [9.944, 7.774, 7.998], [9.195, 2.526, 15.06], [0.224, 3.198, 11.889], [5.924, 9.937, 6.897], [8.842, 2.826, 8.143], [9.278, 10.135, 10.768], [4.935, 7.755, 5.833], [0.576, 4.932, 6.932], [10.242, 9.147, 5.804], [1.375, 6.274, 9.21], [7.969, 0.103, 9.971], [6.275, 2.453, 9.703], [5.98, 1.523, 8.437], [1.053, 8.915, 9.953], [5.272, 9.229, 11.022], [8.937, 4.353, 10.371], [8.37, 7.68, 13.009], [1.67, 0.915, 8.66], [10.326, 1.927, 6.174], [8.086, 10.448, 8.29], [2.094, 3.988, 10.122], [0.528, 9.121, 12.625], [3.8, 1.489, 14.398], [5.927, 6.263, 13.938], [1.423, 4.681, 23.665], [1.588, 10.289, 18.244], [8.428, 6.126, 22.135], [1.153, 3.631, 19.57], [1.464, 8.868, 19.79], [10.136, 7.883, 19.522], [8.216, 3.771, 19.543], [6.655, 1.19, 18.171], [6.671, 2.291, 21.659], [9.833, 2.72, 19.612], [1.416, 2.238, 23.603], [8.463, 6.891, 16.974], [3.172, 3.534, 23.242], [0.065, 7.271, 14.68], [6.673, 3.541, 23.246], [1.613, 1.063, 19.864], [4.926, 9.932, 23.662], [3.084, 2.493, 19.368], [10.17, 7.533, 21.644], [3.277, 7.882, 19.614], [4.794, 1.156, 20.002], [1.336, 6.327, 20.064], [8.468, 0.052, 18.182], [5.011, 10.387, 18.382], [6.676, 10.26, 21.849], [8.429, 9.938, 23.66], [6.661, 2.541, 19.625], [3.176, 5.005, 21.85], [9.425, 1.92, 17.79], [6.816, 7.562, 19.472], [10.172, 10.26, 21.838], [4.887, 6.365, 19.988], [3.171, 2.284, 21.654], [6.598, 9.052, 17.805], [4.926, 0.875, 22.14], [10.176, 8.787, 23.228], [1.424, 0.872, 22.127], [10.164, 2.287, 21.648], [3.552, 1.267, 17.708], [3.31, 9.25, 18.064], [8.515, 6.526, 20.009], [8.424, 2.245, 23.611], [4.926, 6.123, 22.138], [4.767, 5.496, 16.13], [3.177, 8.786, 23.232], [6.686, 7.539, 21.653], [3.179, 7.532, 21.649], [3.178, 10.256, 21.841], [4.92, 4.684, 23.67], [3.068, 6.529, 18.116], [0.384, 6.942, 17.772], [1.425, 7.49, 23.598], [5.014, 3.626, 19.33], [1.46, 5.255, 18.377], [6.839, 5.935, 15.889], [8.435, 7.495, 23.61], [6.675, 5.011, 21.856], [8.364, 8.986, 19.571], [8.424, 0.879, 22.133], [1.425, 6.118, 22.131], [4.632, 5.276, 18.17], [4.919, 2.241, 23.616], [8.476, 1.167, 20.047], [4.931, 7.491, 23.608], [8.425, 4.689, 23.667], [10.174, 5.005, 21.846], [5.095, 8.895, 19.792], [6.681, 8.788, 23.238], [10.171, 3.535, 23.238], [1.427, 9.932, 23.653], [0.003, 2.706, 16.274], [1.517, 8.634, 14.243], [6.614, 7.935, 13.416], [2.574, 1.248, 15.903], [8.698, 5.75, 14.779], [1.949, 10.126, 15.798], [3.095, 7.486, 14.388], [1.429, 2.498, 15.016], [5.511, 7.977, 11.99], [9.924, 6.346, 16.282], [5.484, 10.409, 16.035], [0.1, 4.527, 16.856], [8.179, 10.203, 16.187], [1.225, 1.638, 17.262], [6.677, 8.033, 15.393], [5.5, 0.707, 14.308], [3.244, 4.712, 13.59], [6.412, 6.182, 17.946], [6.727, 1.948, 14.072], [2.659, 2.941, 13.542], [2.987, 3.976, 17.913], [4.04, 6.024, 14.404]]}, "structure_after_r2SCAN": {"cell_angstrom": [10.5, 10.5, 29.0], "elements": "Si O Si O O O O O O Si O O O O Si Si O Si O Si O O O O Si O Si Si O O Si O O Si Si Si O O O Si O Si O O O Si Si Si Si O O O O O O O O O O O Si Si O O Si O O Si O O O O O O O Hf Hf O O Hf O O O Hf O O Hf O Hf O O Hf O Hf O O Hf Hf O O Hf O O Hf O O O O Hf Hf Hf O O O O O Hf O Hf O O O O O O O O Hf Hf O O O Hf Hf Hf O O O O O O Hf Hf O Ti Mg Ti Ti O O O O O Ti O O O O O Ti O O O Mg O Ti", "tags": "0001010000110101000111100111100111110110010100100001100100011101111000111121211111212121212121111122121121212222111221222221121112212212122212221111111111111111111111", "positions_angstrom": [[9.522, 5.212, 6.552], [1.116, 10.161, 7.763], [8.882, 2.516, 6.546], [10.228, 9.336, 18.026], [2.77, 6.05, 5.72], [8.264, 3.546, 12.88], [8.828, 3.955, 5.768], [6.67, 3.954, 9.118], [2.35, 8.626, 5.838], [1.227, 9.735, 6.173], [9.789, 7.482, 10.612], [9.993, 5.516, 12.508], [7.623, 1.512, 6.278], [4.363, 8.566, 9.879], [9.323, 7.994, 6.492], [2.617, 5.186, 9.185], [2.025, 3.406, 5.457], [4.542, 7.228, 9.003], [2.175, 1.933, 7.508], [3.795, 1.212, 10.812], [7.1, 3.796, 15.476], [0.723, 1.694, 9.726], [2.565, 1.954, 11.683], [5.944, 7.46, 8.184], [6.15, 8.318, 6.804], [4.487, -0.01, 11.634], [9.438, 6.533, 13.629], [0.336, 7.514, 9.34], [3.058, 0.655, 9.502], [8.635, 5.38, 7.92], [1.447, 2.0, 6.051], [6.712, 9.701, 10.419], [7.563, 1.652, 10.382], [6.728, 9.157, 16.187], [9.424, 4.123, 11.906], [1.35, 2.734, 10.805], [1.71, 0.561, 5.33], [4.924, 2.375, 10.59], [6.195, 9.589, 13.602], [3.375, 7.465, 6.288], [9.518, 6.581, 5.71], [7.835, 2.911, 14.343], [7.717, 8.217, 6.384], [4.034, 5.853, 9.713], [3.365, 7.484, 7.914], [2.111, 4.739, 6.434], [10.405, 8.945, 11.184], [8.258, 4.146, 8.895], [6.875, 0.624, 7.445], [3.033, 4.495, 7.729], [9.944, 7.774, 7.998], [9.192, 2.298, 14.993], [0.243, 3.137, 11.889], [5.924, 9.937, 6.897], [8.842, 2.826, 8.143], [9.306, 10.122, 10.762], [4.935, 7.755, 5.833], [0.576, 4.932, 6.932], [10.242, 9.147, 5.804], [1.363, 6.246, 9.209], [7.991, 0.091, 9.97], [6.287, 2.444, 9.704], [5.98, 1.523, 8.437], [1.059, 8.871, 9.962], [5.31, 9.183, 11.01], [8.948, 4.306, 10.365], [8.357, 7.584, 13.05], [1.67, 0.915, 8.66], [10.326, 1.927, 6.174], [8.086, 10.448, 8.29], [2.123, 3.97, 10.138], [0.517, 9.021, 12.632], [3.792, 1.298, 14.419], [5.931, 6.036, 13.858], [1.384, 4.445, 23.639], [1.548, 10.046, 18.236], [8.39, 5.89, 22.109], [1.126, 3.397, 19.543], [1.419, 8.634, 19.773], [10.091, 7.649, 19.498], [8.22, 3.506, 19.52], [6.627, 0.931, 18.162], [6.633, 2.055, 21.633], [9.83, 2.447, 19.578], [1.378, 2.002, 23.576], [8.438, 6.684, 16.955], [3.133, 3.298, 23.215], [0.073, 7.116, 14.682], [6.634, 3.305, 23.22], [1.557, 0.843, 19.834], [4.888, 9.696, 23.636], [3.063, 2.264, 19.353], [10.131, 7.297, 21.618], [3.233, 7.633, 19.588], [4.76, 0.92, 19.982], [1.307, 6.091, 20.034], [8.444, -0.188, 18.132], [4.97, 10.141, 18.378], [6.638, 10.024, 21.822], [8.39, 9.702, 23.633], [6.653, 2.296, 19.602], [3.138, 4.769, 21.824], [9.394, 1.676, 17.738], [6.778, 7.315, 19.441], [10.134, 10.024, 21.812], [4.845, 6.118, 19.952], [3.132, 2.047, 21.628], [6.518, 8.779, 17.778], [4.888, 0.639, 22.113], [10.137, 8.551, 23.202], [1.385, 0.636, 22.101], [10.126, 2.051, 21.622], [3.501, 1.024, 17.704], [3.27, 9.009, 18.058], [8.478, 6.295, 19.981], [8.386, 2.009, 23.585], [4.888, 5.887, 22.112], [4.757, 5.307, 16.088], [3.139, 8.55, 23.206], [6.648, 7.303, 21.627], [3.141, 7.296, 21.623], [3.139, 10.02, 21.815], [4.882, 4.448, 23.644], [3.036, 6.286, 18.083], [0.356, 6.712, 17.758], [1.387, 7.254, 23.571], [5.008, 3.377, 19.277], [1.431, 5.016, 18.348], [6.829, 5.723, 15.864], [8.397, 7.259, 23.584], [6.636, 4.775, 21.83], [8.315, 8.745, 19.518], [8.385, 0.643, 22.107], [1.386, 5.882, 22.105], [4.608, 5.039, 18.136], [4.88, 2.005, 23.589], [8.456, 0.914, 20.013], [4.892, 7.255, 23.582], [8.387, 4.453, 23.64], [10.136, 4.769, 21.819], [5.052, 8.652, 19.786], [6.642, 8.552, 23.212], [10.133, 3.299, 23.211], [1.388, 9.696, 23.626], [-0.025, 2.481, 16.239], [1.528, 8.468, 14.225], [6.569, 7.73, 13.383], [2.548, 1.02, 15.903], [8.691, 5.599, 14.747], [1.938, 9.895, 15.757], [3.13, 7.322, 14.34], [1.425, 2.293, 15.014], [5.545, 7.867, 11.902], [9.907, 6.148, 16.263], [5.444, 10.202, 16.039], [0.078, 4.302, 16.809], [8.116, 9.927, 16.16], [1.186, 1.398, 17.231], [6.566, 7.794, 15.371], [5.496, 0.535, 14.325], [3.218, 4.522, 13.603], [6.402, 5.912, 17.925], [6.741, 1.753, 13.996], [2.667, 2.743, 13.573], [2.964, 3.737, 17.898], [4.05, 5.841, 14.368]]}, "run_times": ["melt and quench of 2 cells with the learned potential PET-MAD, 64 runs (166 atoms): 2,293 to 5,733 s each on 4 vCPUs (AMD EPYC, Intel Xeon).", "r²SCAN relaxation, 127 runs (166 atoms): 90 to 1,188 s each on 16 vCPUs (AMD EPYC, Intel Xeon).", "HSE06 single point, 4 runs (166 atoms): 429 to 590 s each on 16 vCPUs (AMD EPYC)."]}